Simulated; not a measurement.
{"formula": "Sc4GeTeSe2", "space_group": "P2/m", "property": "relaxed structure and formation energy", "method": {"name": "r²SCAN", "program": "dft", "known_error": "On compounds other than oxides and halides in our tests, it missed measured formation enthalpies by 0.06 eV per atom and volumes by 1.6% on average. Its competing phases and elements may have used any of our builds. Put on one zero, their energies agreed within 0.13 meV per atom in nine of ten, but about one magnetic run in fifty ended in another state."}, "notes": ["A learned potential took the relaxation's first steps, and DFT finished it. No distortion of lower symmetry was looked for, except any that an order of spins or orbitals brings, so the crystal may be unstable against one.", "The values with spin–orbit coupling rest on a further run, with no atom moved. All the others leave it out.", "The hull is built from a list of measured and predicted phases of these elements, in the same method. Most of those were relaxed by a learned potential and then loosely by DFT, which in a few left the potential's cell as it was.", "In our tests the cohesive energies of 22 transition metals missed by 0.4 eV per atom on average, and a compound carries its elements' errors in proportion.", "The states at the Fermi level are averaged over about 0.1 eV.", "A label such as Sc1 counts that element's sites, in the structure's order.", "Our list of phases has no other structure of this formula, so none was compared."], "values": {"formation_energy_eV_per_atom": -1.504, "energy_above_hull_meV_per_atom": 37, "cohesive_energy_eV_per_atom": 4.92, "band_gap_eV": 0.0, "states_at_fermi_level_per_eV_per_atom": 0.4, "unenhanced_sommerfeld_coefficient_mJ_per_K2_per_mol_of_atoms": 0.95, "density_g_per_cm3": 5.1, "volume_Å3_per_atom": 21.9, "magnetic_order": "none", "formation_energy_with_spin_orbit_eV_per_atom": -1.501, "band_gap_with_spin_orbit_eV": 0.0, "states_at_fermi_level_with_spin_orbit_per_eV_per_atom": 0.4, "dimensions_of_bonding": 3, "is_polar": false, "nearest_neighbours_Å": {"Sc–Ge": 2.69, "Sc–Se": 2.69, "Sc–Te": 2.88}, "neighbours": {"Sc1": "1 Ge at 2.69 Å, 3 Se (2 at 2.69 and 1 at 2.92 Å), 2 Te at 2.91 Å and 3 Sc (1 at 3.68 and 2 at 3.71 Å)", "Sc2": "2 Ge at 2.72 Å, 3 Se (1 at 2.72 and 2 at 2.88 Å) and 1 Te at 2.88 Å", "Ge": "6 Sc (2 at 2.69 and 4 at 2.72 Å) [octahedron, angles 87 to 93°]", "Te": "6 Sc (2 at 2.88 and 4 at 2.91 Å)", "Se1": "6 Sc (4 at 2.69 and 2 at 2.72 Å)", "Se2": "6 Sc (4 at 2.88 and 2 at 2.92 Å)"}, "shortest_distances_of_other_pairs_Å": {"Ge–Ge": 3.93}, "lowest_mixture_of_other_formulas": [{"formula": "Sc3GeSe2", "space_group": "Immm", "share_of_atoms": 0.5, "formation_energy_eV_per_atom": -1.603, "structure_is_from": "OQMD"}, {"formula": "Sc2TeSe", "space_group": "P6_3/mmc", "share_of_atoms": 0.278, "formation_energy_eV_per_atom": -1.611, "structure_is_by_analogy": true}, {"formula": "Sc8Ge3Te4Se", "space_group": "R-3m", "share_of_atoms": 0.222, "formation_energy_eV_per_atom": -1.312, "structure_is_from": "Alexandria"}], "energy_above_that_mixture_meV_per_atom": 37}, "structure": {"cell": {"a": 6.821, "b": 3.934, "c": 6.917, "beta": 109.28}, "sites": [["Sc", "2m", 0.2591, 0, 0.7789], ["Sc", "2n", 0.2431, 0.5, 0.229], ["Ge", "1a", 0, 0, 0], ["Te", "1f", 0, 0.5, 0.5], ["Se", "1e", 0.5, 0.5, 0], ["Se", "1g", 0.5, 0, 0.5]], "relaxed_in": "r²SCAN", "before_relaxation": {"source": "a calculated one from the Alexandria database", "space_group": "P2/m", "cell": {"a": 6.829, "b": 3.945, "c": 6.935, "beta": 109.33}, "sites": [["Sc", "2m", 0.2601, 0, 0.7786], ["Sc", "2n", 0.2446, 0.5, 0.2301], ["Ge", "1a", 0, 0, 0], ["Te", "1f", 0, 0.5, 0.5], ["Se", "1e", 0.5, 0.5, 0], ["Se", "1g", 0.5, 0, 0.5]]}}, "notes_on_the_results": {"notes": ["Through its 2 Te and 3 Se, Sc1 shares edges with 8 Sc, and corners with 9 Sc (Sc–Se/Te–Sc 86 to 180°). Through its 1 Te and 3 Se, Sc2 shares edges with 5 Sc, and corners with 10 Sc (Sc–Se/Te–Sc 86 to 180°). That count leaves out Ge.", "The formation energy is relative to hcp Sc (ferromagnetic in r²SCAN, unlike the real metal; the moments lower that metal by about 40 meV per Sc atom), diamond Ge, trigonal Te and trigonal Se.", "No lower state came from starting with parallel or opposed spins."]}, "run_times": {"relaxation_and_ground_state": ["The learned potential PET-MAD, first guess at the structure, which DFT may not use (8 atoms): 10 s on 4 vCPUs (AMD EPYC).", "r²SCAN single point, 5 runs (8 atoms): from 11 s (200 k-points, light settings) to 16 s (210 k-points, light settings) on 4 vCPUs (AMD EPYC), summing to 64 s.", "r²SCAN single point, 9 runs: from 9 s (8 atoms, 225 k-points, spin-polarised, light settings) to 20 s (16 atoms, 112 k-points, spin-polarised, light settings) on 16 vCPUs (AMD EPYC), summing to 2.0 min.", "r²SCAN relaxation (8 atoms, 240 k-points, 5 steps): 13 s on 16 vCPUs (AMD EPYC).", "r²SCAN single point with band energies (8 atoms, 250 k-points, bands at 366 k-points): 14 s on 16 vCPUs (AMD EPYC).", "r²SCAN single point with density of states (8 atoms, 120 k-points, 960-point k-mesh for the density of states): 11 s on 16 vCPUs (AMD EPYC).", "r²SCAN+SOC single point with density of states (8 atoms, 120 k-points, 960-point k-mesh for the density of states): 22 s on 16 vCPUs (AMD EPYC).", "Together these used 53 vCPU-minutes."]}}